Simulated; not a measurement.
{"formula": "C12H9Cl3INO", "space_group": "P-1", "property": "Bader charges", "method": {"name": "r²SCAN+rVV10, with Bader's analysis of the density", "program": "our DFT code", "known_error": "In our tests on over 100 crystals, our DFT code's and VASP's mean charges of an element differed by 0.01 e in the median, and by about 0.3 e at most, in perchlorates, where our DFT code's match a calculation with all the electrons."}, "notes": ["Sites are numbered by element in the order of the structure's list, and are given only where an element's atoms differ by 0.05 e or more.", "A Bader charge is not an oxidation state: in a salt it's usually smaller, and in an alloy it also counts how the atoms share the space.", "Our own script averages the atoms' charges, and gives any maximum of the density on a bond between two like atoms of a non-metal or metalloid to those atoms.", "The values leave out spin–orbit coupling.", "The remaining notes are on the crystal's structure and ground state.", "In a crystal of molecules, the gap in r²SCAN+rVV10 was typically 35 to 45% narrower than by G₀W₀ in our tests."], "values": {"mean_charges_e": {"C": 0.09, "H": 0.22, "O": -1.23, "N": -1.22, "I": 0.09, "Cl": -0.23}, "charges_of_unlike_sites_e": {"C1": 0.37, "C2": 0.01, "C3": -0.03, "C4": -0.01, "C5": 0.04, "C6": 0.6, "C7": -0.27, "C8": 0.0, "C9": 0.09, "C10": 0.04, "C11": 0.14, "C12": 0.09, "H1": 0.62, "H2": 0.06, "H3": 0.1, "H4": 0.09, "H5": 0.06, "H6": 0.45, "H7": 0.1, "H8": 0.42, "H9": 0.06}, "mean_basin_volumes_Å3": {"C": 10.1, "H": 5.5, "O": 16.3, "N": 15.2, "I": 47.9, "Cl": 29.5}}, "structure": {"cell": {"a": 6.952, "b": 9.24, "c": 11.354, "alpha": 84.3, "beta": 79.21, "gamma": 77.04}, "sites": [["C", "2i", 0.045, 0.0975, 0.23], ["C", "2i", 0.0581, 0.7545, 0.944], ["C", "2i", 0.0672, 0.2114, 0.1414], ["C", "2i", 0.1015, 0.9842, 0.7694], ["C", "2i", 0.1414, 0.582, 0.5995], ["C", "2i", 0.145, 0.6579, 0.487], ["C", "2i", 0.2043, 0.8359, 0.9415], ["C", "2i", 0.2253, 0.9517, 0.8554], ["C", "2i", 0.2386, 0.4342, 0.6083], ["C", "2i", 0.248, 0.585, 0.3848], ["C", "2i", 0.3429, 0.3585, 0.5074], ["C", "2i", 0.3456, 0.4376, 0.3957], ["H", "2i", 0.0265, 0.1596, 0.4491], ["H", "2i", 0.0417, 0.6643, 0.0113], ["H", "2i", 0.0646, 0.6366, 0.6803], ["H", "2i", 0.1184, 0.0734, 0.7013], ["H", "2i", 0.1826, 0.2741, 0.139], ["H", "2i", 0.1772, 0.9641, 0.3587], ["H", "2i", 0.2497, 0.6431, 0.2971], ["H", "2i", 0.2944, 0.1011, 0.2989], ["H", "2i", 0.3382, 1.0162, 0.8545], ["O", "2i", 0.0512, 0.8009, 0.4725], ["N", "2i", 0.1604, 0.0706, 0.3225], ["I", "2i", 0.4032, 0.776, 0.0651], ["Cl", "2i", 0.2246, 0.3441, 0.7494], ["Cl", "2i", 0.462, 0.1746, 0.5196], ["Cl", "2i", 0.4717, 0.3511, 0.267]], "relaxed_in": "r²SCAN+rVV10", "starting_structure": "a measured one from the Crystallography Open Database"}, "ground_state": {"method": "r²SCAN+rVV10", "program": "our DFT code", "energy_above_hull_meV_per_atom": 273, "magnetic_order": "none"}, "notes_on_the_results": {"notes": ["The basins leave out 3% of the cell, where the density is under 0.001 electrons per bohr³."]}, "run_times": {"this_property": ["Our DFT code, r²SCAN+rVV10 single point with Bader charges (54 atoms, 72 k-points): 38 s on 16 vCPUs (AMD EPYC)."]}}